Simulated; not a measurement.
{"formula": "AgZn2AlSe4", "space_group": "I-42m", "property": "second-order optical susceptibility", "method": {"name": "r²SCAN perturbation theory to third order, for the electrons at low frequency with the ions held", "program": "The DFT code, with our own scripts for the figures over directions", "known_error": "In our tests on 17 crystals with gaps over 1.5 eV in r²SCAN, a main entry was typically 15% from the one measured with infrared light and at worst 3 times it, in NaNO₂, and small entries were far rougher."}, "notes": ["The response has local fields but no excitons, and keeps r²SCAN's own gap, which is about 1.7 eV on its k-mesh, though a mesh can miss the band edges.", "d is half of χ⁽²⁾, in Voigt's notation with x, y and z along a, b and c. Symmetry, and Kleinman's at low frequency, gives the entries that aren't listed, and all change sign in the inverted crystal.", "A powder's d is Kurtz and Perry's root mean square over orientations, which ignores phase matching. The largest d is a size, without its sign.", "Miller's ratio is the powder's d over the cube of the mean linear susceptibility.", "A direction in square brackets is a lattice vector's.", "The remaining notes are on the crystal's structure and ground state.", "r²SCAN puts Cu's and Ag's filled d levels too high, so such a compound's gap is typically 0.6 to 1.1 eV too narrow, and can close."], "structure": {"cell": {"a": 5.813, "c": 11.202}, "sites": [["Ag", "2a", 0, 0, 0], ["Zn", "4d", 0, 0.5, 0.25], ["Al", "2b", 0, 0, 0.5], ["Se", "8i", 0.2328, 0.2328, 0.3714]], "relaxed_in": "r²SCAN", "starting_structure": "a calculated one, made by putting other elements into a structure from the Materials Project or the Crystallography Open Database and relaxing it with the learned potential PET-OMat"}, "values": {"powder_d_pm_per_V": 16.0, "largest_d_with_pump_and_harmonic_polarised_alike_pm_per_V": 21.8, "light_polarised_for_that_d": "along [221]", "d_pm_per_V": {"d14": -18.9}, "refractive_indices_for_light_polarised": {"across c": 2.525, "along c": 2.504}, "miller_ratio_pm_per_V": 0.105}, "ground_state": {"method": "r²SCAN", "program": "dft", "energy_above_hull_meV_per_atom": 10, "magnetic_order": "none"}, "run_times": {"this_property": ["r²SCAN DFPT Raman tensors and χ⁽²⁾ with their ground state (8 atoms, 4×4×4 k-mesh, 8×8×8 k-mesh for the density and further k-points of its own for the field's response): 7.7 min on 16 vCPUs (AMD EPYC)."]}}